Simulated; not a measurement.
{"formula": "Ca2Sc3S6", "space_group": "C2/m", "property": "electric field gradients and quadrupole couplings", "method": {"name": "r²SCAN", "program": "dft", "known_error": "In our tests on 74 crystals, 83 quadrupole couplings of various elements lay typically 10% from the measured ones, and within 25% four times in five, though small ones can be far off."}, "notes": ["The gradients are for atoms at rest. Vzz is the tensor's principal value of largest size. A coupling is the size of eQVzz/h, for the isotope's tabulated quadrupole moment Q (Stone, IAEA, INDC(NDS)-0833, 2021). A site's number counts its element's sites in the structure's order."], "caution": "Some of these results are doubtful; see the notes after them.", "values": {"sites": {"Ca": {"Vzz_1e21_V_per_m2": -0.81, "asymmetry": 0.04, "isotope": "43Ca", "quadrupole_coupling_size_MHz": 0.801, "highest_NQR_line_MHz": 0.172}, "Sc1": {"Vzz_1e21_V_per_m2": -1.28, "asymmetry": 0.15, "Vzz_axis": "towards a neighbouring S", "isotope": "45Sc", "quadrupole_coupling_size_MHz": 6.79, "highest_NQR_line_MHz": 1.45}, "Sc2": {"Vzz_1e21_V_per_m2": 0.67, "asymmetry": 0.04, "Vzz_axis": "towards a neighbouring S", "isotope": "45Sc", "quadrupole_coupling_size_MHz": 3.55, "highest_NQR_line_MHz": 0.761}, "S1": {"Vzz_1e21_V_per_m2": -0.79, "asymmetry": 0.59, "isotope": "33S", "quadrupole_coupling_size_MHz": 1.33, "highest_NQR_line_MHz": 0.704}, "S2": {"Vzz_1e21_V_per_m2": -0.84, "asymmetry": 0.44, "isotope": "33S", "quadrupole_coupling_size_MHz": 1.42, "highest_NQR_line_MHz": 0.731}}}, "structure": {"cell": {"a": 6.497, "b": 11.248, "c": 6.809, "beta": 108.51}, "sites": [["Ca", "4g", 0, 0.167, 0], ["Sc", "2c", 0, 0, 0.5], ["Sc", "4h", 0, 0.3346, 0.5], ["S", "4i", 0.256, 0, 0.2739], ["S", "8j", 0.2406, 0.1677, 0.7255]], "relaxed_in": "r²SCAN", "starting_structure": "a guess, made by putting other elements into another crystal's structure, and relaxing or resizing it with learned potentials"}, "ground_state": {"method": "r²SCAN", "program": "dft", "energy_above_hull_meV_per_atom": 10, "magnetic_order": "none"}, "notes_on_the_results": {"notes": ["At Ca, S1 and S2, a coarser mesh of k-points may change the gradient by up to a quarter, or by 0.04 × 10²¹ V/m² where it is small."]}, "run_times": {"this_property": ["r²SCAN single point with electric field gradients, 2 runs (11 atoms): 11 s (448 k-points) and 16 s (768 k-points) on 16 vCPUs (AMD EPYC)."]}}